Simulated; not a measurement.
{"formula": "K2PO3F", "space_group": "Pnma", "property": "electronic permittivity and Born charges", "method": {"name": "HSE06 perturbation theory, with the ions held, on the structure from r²SCAN", "program": "dft", "known_error": "In our tests of HSE06 on 19 crystals without moments, the electronic permittivity was typically 2% from the measured one, and at worst 35% too low."}, "notes": ["The indices and the reflectance, at normal incidence, hold well below the gap and above the vibrations, and the polarisability is by Clausius and Mossotti's relation. A single permittivity is a mean over directions, and the single index and the reflectance follow from the mean electronic permittivity. The principal indices are listed lowest first, and the birefringence is their spread.", "Tensors have x along a and y in the plane of a and b, and a Born tensor is that of the atom at its site's listed position, with a row for each direction of the field. An element's sites are numbered in the structure's order.", "The structure's stability wasn't tested in HSE06.", "The remaining notes are on the crystal's structure and ground state.", "The gap in r²SCAN is typically 20 to 30% too narrow, by our tests."], "structure": {"cell": {"a": 7.554, "b": 5.935, "c": 10.075}, "sites": [["K", "4c", 0.0121, 0.25, 0.2196], ["K", "4c", 0.1724, 0.25, 0.5734], ["P", "4c", 0.2366, 0.25, 0.9118], ["O", "4c", 0.3205, 0.25, 0.048], ["O", "8d", 0.2381, 0.5356, 0.334], ["F", "4c", 0.0232, 0.25, 0.9443]], "relaxed_in": "r²SCAN", "starting_structure": "a calculated one from the Materials Project"}, "values": {"electronic_permittivity": 2.13, "refractive_index": 1.46, "principal_refractive_indices": [1.447, 1.467, 1.47], "birefringence": 0.023, "reflectance_below_the_gap": 0.035, "electronic_polarisability_Å3_per_formula_unit": 7.4, "electronic_permittivity_tensor": [[2.09, 0, 0], [0, 2.16, 0], [0, 0, 2.15]], "born_charges_e": [{"site": "K1", "mean": 1.21, "tensor": [[1.24, 0, -0.01], [0, 1.19, 0], [0.04, 0, 1.22]]}, {"site": "K2", "mean": 1.18, "tensor": [[1.18, 0, 0.03], [0, 1.19, 0], [0.04, 0, 1.17]]}, {"site": "P", "mean": 2.96, "tensor": [[2.69, 0, 0.06], [0, 3.12, 0], [0.08, 0, 3.05]]}, {"site": "O1", "mean": -1.44, "tensor": [[-1.22, 0, -0.35], [0, -1.21, 0], [-0.27, 0, -1.9]]}, {"site": "O2", "mean": -1.44, "tensor": [[-1.07, -0.1, -0.03], [-0.04, -1.83, -0.37], [0.04, -0.38, -1.42]]}, {"site": "F", "mean": -1.03, "tensor": [[-1.75, 0, 0.23], [0, -0.62, 0], [0.22, 0, -0.71]]}]}, "ground_state": {"method": "r²SCAN", "program": "dft", "energy_above_hull_meV_per_atom": 0, "magnetic_order": "none"}, "run_times": {"this_property": ["HSE06 single point (28 atoms, 8 k-points): 18 s on 16 vCPUs (Intel Xeon).", "HSE06 DFPT permittivity and Born charges with their ground state (28 atoms, 8 k-points, further k-points of its own for the field's response): 86 s on 16 vCPUs (Intel Xeon).", "Together these used 28 vCPU-minutes."]}}